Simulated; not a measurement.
{"material": "amorphous SiO₂/largely crystalline HfO₂ with an oxide layer of Nb, at 3.6×10¹⁴ cations/cm²", "family": "thinner and thicker dipole layers between amorphous silica and largely crystalline hafnia", "design": {"dopant": "Nb", "codopant": null, "share": 50, "cations": 4}, "added_cations_1e14_per_cm2": {"Nb": 3.63}, "method": "Learned potentials made this structure. NEP89 quenched the two films, and PET-MAD relaxed them, and then, with every mass set to 25 u, melted the middle of the stack at 5000 K, held it at 3200 K for 4.5 ps, cooled it to 1400 K in 9 ps and then to 100 K, and relaxed it. r²SCAN at 500 eV (PAW, Γ point, dipole correction) then relaxed it for up to 12 steps, towards 0.12 eV/Å. Atoms tagged 0 stayed where the potentials put them, and those tagged 2 moved as one body. The undoped stacks' and crystalline oxides' values were calculated beforehand in the DFT code, with the same PAW files. A threshold shift is the vacuum step of a blank, which is the same stack with a layer of HfO₂, less this stack's. The blank's layer has as many cations as this one. What HSE06 adds to the blank is taken from a blank with eight. No cell was tested for whether bonds still join the silica to the hafnia.", "check_against_measurements": "At this dose the method failed its check. With La, Al and Y, mean shifts from the blank were 0.165 V off, where predicting no shift gives 0.166, though the three came out in the measured order. From the stack with no layer, which wasn't the check's zero, they were 0.05 V off. The measured values were interpolated or scaled from other doses, and the other elements and quantities are unchecked at this one. No measured shift was compared for Nb.", "limits": "There is no silicon channel, gate metal or fixed charge, and the layer was put at the interface by hand. The potentials have no explicit long-range electrostatics. PET-MAD's energies favour large dipoles more than r²SCAN's do, so it probably exaggerates differences between layers. The slab's free faces can set its gap. The melt's height is fixed by an assumed volume for each oxide, which the added thickness mostly repeats.", "note": "This is one small glass. Its step scatters from glass to glass by 0.6 to 1.2 V, depending on the layer, so only the mean of many is a prediction. A state's shares are as the DFT code divides it among the atoms, and another division would give other shares.", "zero_of_the_shifts": "The blank only adds HfO₂ to HfO₂, which should shift nothing, yet its vacuum step lies 0.21 ± 0.05 V from that of the stack with no layer, for an unknown cause. So the zero of these shifts is unsure by about that much, and those from the blank were mostly more negative than the measured ones.", "threshold_shift_of_all_cells_V": {"mean": -0.245, "standard_error": 0.067, "cells": 128, "mean_from_the_stack_with_no_layer": -0.032}, "r2SCAN": {"vacuum_step_hafnia_less_silica_eV": -1.018, "slab_gap_eV": 3.13, "highest_filled_state_shares": {"O": 0.96, "Si": 0.0, "Hf": 0.04, "Nb": 0.0}, "lowest_empty_state_shares": {"O": 0.33, "Si": 0.0, "Hf": 0.05, "Nb": 0.61}, "threshold_shift_V": -0.205, "largest_force_left_eV_per_angstrom": 0.103, "dopants": {"Nb": {"effective_coordination_number": 4.36, "oxygen_bond_angstrom": 1.904, "share_of_its_oxygens_on_Si": 0.32, "share_of_its_oxygens_on_Hf": 0.63}}, "Si_O_Si_bridges": 42, "oxygens_on_one_Si": 12, "O_O_bonds": 0}, "structure_from_the_learned_potentials": {"cell_angstrom": [10.5, 10.5, 28.0], "elements": "O O Si O Si O Si O O O O Si O Si O O Si O O O O O O Si O O O O Si O O O Si Si Si O O Si O O Si O Si O O Si Si O O Si O Si Si O Si Si O O O O O O O O O O O Si O O Si Si Hf O O Hf O Hf Hf O O O O O O Hf O Hf O O O O O Hf Hf O Hf Hf O O Hf Hf O O Hf Hf Hf O O Hf O Hf O O O O O O Hf Hf O O O Hf O Hf O O O O O O O O O O O O Hf O O O Hf Hf O O O Nb O O Nb Nb O O Nb O O O", "tags": "11100011000100101010111111001111011110100100110001010000101110011011010122222211221222221121222212211121121121211122221212121121112111112112112111111111111111", "positions_angstrom": [[7.34, 2.656, 10.192], [3.592, 7.011, 11.234], [0.804, 8.245, 11.178], [10.055, 2.446, 8.887], [4.059, 4.326, 5.937], [10.076, 6.903, 7.729], [2.499, 6.224, 12.123], [8.451, 1.428, 12.482], [9.13, 8.247, 5.85], [6.52, 6.773, 7.692], [8.006, 0.011, 5.782], [4.36, 8.353, 10.684], [5.602, 4.932, 5.871], [1.937, 6.441, 5.629], [1.089, 7.609, 9.703], [5.473, 0.71, 6.52], [5.947, 4.818, 11.982], [7.048, 4.171, 7.924], [6.316, 6.238, 12.624], [9.766, 10.467, 7.635], [8.882, 0.18, 9.991], [0.788, 8.184, 15.437], [5.592, 7.874, 9.805], [2.518, 10.423, 10.466], [4.927, 2.882, 8.959], [1.691, 9.537, 11.532], [3.003, 5.303, 5.091], [2.064, 6.485, 7.255], [8.148, 1.69, 15.968], [7.018, 3.68, 12.521], [2.102, 3.252, 9.154], [4.508, 4.408, 12.622], [3.913, 1.186, 6.364], [8.521, 9.23, 10.642], [6.354, 3.62, 9.305], [8.781, 6.14, 13.784], [1.175, 7.151, 12.291], [9.46, 9.825, 6.145], [5.963, 4.82, 10.354], [7.665, 1.368, 7.977], [1.809, 9.397, 5.887], [8.164, 8.044, 9.597], [6.841, 5.403, 6.869], [6.835, 9.361, 7.896], [7.496, 9.372, 11.867], [0.97, 2.247, 9.724], [6.793, 7.977, 8.751], [0.389, 10.054, 5.362], [3.007, 0.001, 5.654], [4.65, 0.383, 12.291], [3.948, 2.685, 5.645], [3.445, 3.005, 8.309], [1.074, 7.456, 8.09], [0.328, 6.162, 5.324], [9.141, 1.09, 8.652], [9.542, 6.713, 6.202], [3.448, 0.941, 11.321], [3.537, 4.511, 7.418], [3.446, 9.31, 9.71], [5.933, 1.284, 11.91], [9.749, 5.887, 17.438], [3.166, 1.264, 7.809], [1.465, 8.93, 7.45], [0.882, 2.478, 11.312], [4.775, 9.291, 11.933], [2.218, 7.992, 5.125], [8.937, 2.843, 15.191], [7.24, 2.231, 11.78], [8.254, 5.712, 6.089], [1.43, 0.701, 9.567], [6.946, 0.243, 7.026], [1.274, 3.604, 12.39], [9.782, 8.831, 22.471], [2.778, 2.333, 20.902], [8.027, 4.737, 22.898], [8.031, 0.923, 21.383], [9.776, 2.336, 20.9], [4.529, 0.923, 21.386], [4.598, 5.561, 17.237], [7.949, 1.091, 19.284], [2.778, 7.581, 20.886], [1.03, 9.975, 22.903], [8.887, 8.78, 17.458], [8.033, 9.98, 22.904], [9.78, 5.054, 21.083], [6.281, 8.832, 22.475], [6.279, 10.308, 21.094], [1.032, 6.169, 21.366], [6.79, 2.049, 16.811], [4.161, 6.384, 19.022], [4.527, 9.979, 22.909], [2.704, 6.801, 16.938], [9.785, 7.582, 20.883], [2.78, 3.587, 22.484], [6.279, 3.59, 22.479], [8.028, 2.294, 22.855], [9.783, 2.03, 18.772], [9.778, 3.588, 22.482], [9.781, 10.308, 21.088], [3.076, 4.399, 16.413], [2.852, 0.821, 18.314], [6.874, 6.45, 14.489], [4.531, 2.292, 22.859], [0.568, 5.117, 15.387], [6.996, 8.676, 16.764], [1.03, 0.922, 21.382], [7.774, 5.186, 17.743], [10.321, 4.015, 12.973], [1.03, 7.533, 22.842], [9.829, 7.406, 18.765], [1.03, 4.731, 22.9], [1.161, 5.01, 17.311], [5.086, 2.946, 14.837], [0.82, 8.626, 18.122], [6.28, 5.055, 21.078], [8.033, 7.539, 22.837], [6.275, 2.334, 20.899], [2.782, 5.052, 21.086], [2.657, 7.788, 18.819], [8.031, 6.172, 21.364], [1.103, 6.247, 19.158], [4.531, 4.736, 22.9], [8.035, 6.494, 19.233], [2.78, 8.83, 22.474], [0.976, 0.993, 19.25], [5.134, 1.007, 15.629], [1.026, 2.288, 22.856], [3.432, 9.483, 18.424], [6.324, 6.836, 17.026], [1.433, 0.268, 16.692], [6.282, 7.585, 20.885], [9.857, 10.108, 14.664], [8.308, 3.51, 18.614], [3.665, 1.588, 16.72], [5.854, 4.264, 18.074], [4.647, 1.366, 19.218], [4.534, 7.538, 22.837], [4.438, 0.482, 13.867], [6.386, 2.325, 18.811], [2.78, 10.306, 21.09], [3.611, 8.66, 15.006], [5.693, 10.025, 16.881], [4.53, 6.171, 21.365], [8.292, 10.216, 13.474], [2.84, 6.081, 13.728], [2.278, 3.245, 13.631], [7.756, 5.039, 15.713], [9.49, 4.627, 14.54], [7.329, 0.674, 14.942], [7.271, 8.417, 14.816], [3.831, 4.125, 14.416], [2.438, 7.428, 15.114], [9.263, 0.969, 16.954], [1.992, 4.811, 11.556], [0.041, 9.727, 16.417], [9.806, 8.694, 11.466], [4.985, 5.685, 15.158], [0.569, 3.324, 17.924]]}, "structure_after_r2SCAN": {"cell_angstrom": [10.5, 10.5, 28.0], "elements": "O O Si O Si O Si O O O O Si O Si O O Si O O O O O O Si O O O O Si O O O Si Si Si O O Si O O Si O Si O O Si Si O O Si O Si Si O Si Si O O O O O O O O O O O Si O O Si Si Hf O O Hf O Hf Hf O O O O O O Hf O Hf O O O O O Hf Hf O Hf Hf O O Hf Hf O O Hf Hf Hf O O Hf O Hf O O O O O O Hf Hf O O O Hf O Hf O O O O O O O O O O O O Hf O O O Hf Hf O O O Nb O O Nb Nb O O Nb O O O", "tags": "11100011000100101010111111001111011110100100110001010000101110011011010122222211221222221121222212211121121121211122221212121121112111112112112111111111111111", "positions_angstrom": [[7.342, 2.749, 10.176], [3.619, 7.144, 11.274], [0.829, 8.27, 11.158], [10.055, 2.446, 8.887], [4.059, 4.326, 5.937], [10.076, 6.903, 7.729], [2.544, 6.304, 12.127], [8.454, 1.608, 12.468], [9.13, 8.247, 5.85], [6.52, 6.773, 7.692], [8.006, 0.011, 5.782], [4.402, 8.466, 10.711], [5.602, 4.932, 5.871], [1.937, 6.441, 5.629], [1.134, 7.617, 9.697], [5.473, 0.71, 6.52], [5.918, 4.968, 11.954], [7.048, 4.171, 7.924], [6.315, 6.403, 12.554], [9.766, 10.467, 7.635], [8.888, 0.205, 9.996], [0.92, 8.647, 15.37], [5.589, 7.929, 9.805], [2.528, 10.493, 10.522], [4.915, 2.907, 8.977], [1.724, 9.549, 11.554], [3.003, 5.303, 5.091], [2.064, 6.485, 7.255], [8.141, 2.049, 15.94], [6.974, 3.823, 12.49], [2.102, 3.263, 9.15], [4.475, 4.638, 12.62], [3.913, 1.186, 6.364], [8.529, 9.258, 10.656], [6.326, 3.681, 9.307], [8.75, 6.409, 13.644], [1.184, 7.188, 12.287], [9.46, 9.825, 6.145], [5.922, 4.904, 10.323], [7.665, 1.368, 7.977], [1.809, 9.397, 5.887], [8.147, 8.064, 9.621], [6.841, 5.403, 6.869], [6.835, 9.361, 7.896], [7.542, 9.467, 11.897], [0.954, 2.298, 9.755], [6.793, 7.977, 8.751], [0.389, 10.054, 5.362], [3.007, 0.001, 5.654], [4.672, 0.507, 12.314], [3.948, 2.685, 5.645], [3.441, 3.007, 8.307], [1.074, 7.456, 8.09], [0.328, 6.162, 5.324], [9.141, 1.09, 8.652], [9.542, 6.713, 6.202], [3.421, 1.031, 11.392], [3.537, 4.511, 7.418], [3.489, 9.43, 9.745], [5.948, 1.393, 11.888], [9.742, 6.36, 17.425], [3.166, 1.264, 7.809], [1.465, 8.93, 7.45], [0.862, 2.604, 11.334], [4.826, 9.415, 11.957], [2.218, 7.992, 5.125], [8.885, 3.212, 15.131], [7.231, 2.374, 11.766], [8.254, 5.712, 6.089], [1.419, 0.752, 9.64], [6.946, 0.243, 7.026], [1.307, 3.745, 12.384], [9.766, 9.342, 22.439], [2.762, 2.845, 20.87], [8.011, 5.249, 22.866], [8.015, 1.434, 21.35], [9.761, 2.847, 20.867], [4.513, 1.434, 21.354], [4.603, 5.988, 17.202], [7.945, 1.566, 19.263], [2.763, 8.092, 20.854], [1.014, 10.486, 22.871], [8.886, 9.218, 17.39], [8.017, 10.491, 22.871], [9.765, 5.565, 21.051], [6.265, 9.343, 22.443], [6.263, 10.819, 21.061], [1.016, 6.68, 21.334], [6.788, 2.407, 16.794], [4.183, 6.86, 18.985], [4.511, 10.49, 22.876], [2.701, 7.203, 16.908], [9.769, 8.093, 20.851], [2.765, 4.098, 22.452], [6.264, 4.101, 22.447], [8.012, 2.805, 22.823], [9.773, 2.482, 18.738], [9.763, 4.099, 22.449], [9.766, 10.819, 21.055], [3.074, 4.791, 16.392], [2.843, 1.3, 18.287], [6.859, 6.759, 14.394], [4.516, 2.803, 22.827], [0.517, 5.533, 15.376], [7.01, 9.064, 16.672], [1.014, 1.434, 21.349], [7.777, 5.645, 17.71], [10.394, 4.272, 12.968], [1.014, 8.044, 22.809], [9.807, 7.886, 18.734], [1.015, 5.243, 22.867], [1.134, 5.477, 17.295], [5.159, 3.247, 14.784], [0.821, 9.063, 18.034], [6.264, 5.566, 21.046], [8.017, 8.05, 22.805], [6.26, 2.845, 20.866], [2.766, 5.563, 21.053], [2.67, 8.23, 18.775], [8.015, 6.683, 21.332], [1.089, 6.743, 19.133], [4.516, 5.247, 22.867], [8.022, 6.973, 19.193], [2.764, 9.341, 22.441], [0.964, 1.462, 19.221], [5.16, 1.342, 15.613], [1.01, 2.8, 22.824], [3.381, 9.954, 18.388], [6.318, 7.241, 16.965], [1.427, 0.754, 16.652], [6.266, 8.096, 20.853], [9.834, 10.419, 14.647], [8.303, 3.963, 18.548], [3.685, 1.983, 16.666], [5.848, 4.699, 18.037], [4.631, 1.837, 19.185], [4.518, 8.05, 22.805], [4.495, 0.675, 13.888], [6.378, 2.786, 18.777], [2.764, 10.818, 21.058], [3.751, 8.812, 14.852], [5.66, 10.344, 16.863], [4.515, 6.682, 21.332], [8.262, 10.419, 13.491], [2.833, 6.22, 13.745], [2.301, 3.423, 13.646], [7.804, 5.465, 15.687], [9.498, 4.956, 14.466], [7.351, 0.963, 14.97], [7.258, 8.734, 14.721], [3.815, 4.367, 14.455], [2.466, 7.707, 15.03], [9.29, 1.399, 16.93], [2.059, 4.903, 11.512], [0.09, 10.142, 16.387], [9.837, 8.717, 11.417], [5.025, 5.96, 15.126], [0.561, 3.807, 17.933]]}, "run_times": ["melt and quench of 2 cells with the learned potential PET-MAD, 64 runs (158 atoms): 1,985 to 5,702 s each on 4 vCPUs (AMD EPYC, Intel Xeon).", "r²SCAN relaxation, 128 runs (158 atoms): 85 to 743 s each on 16 vCPUs (AMD EPYC, Intel Xeon).", "HSE06 single point, 4 runs (158 atoms): 402 to 542 s each on 16 vCPUs (AMD EPYC)."]}